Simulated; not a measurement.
{"formula": "La4Ni3Ru", "space_group": "Pmm2", "property": "Bader charges", "method": {"name": "r²SCAN, with Bader's analysis of the density", "program": "our DFT code", "known_error": "In our tests on over 100 crystals, our DFT code's and VASP's mean charges of an element differed by 0.01 e in the median, and by about 0.3 e at most, in perchlorates, where our DFT code's match a calculation with all the electrons."}, "notes": ["Sites are numbered by element in the order of the structure's list, and are given only where an element's atoms differ by 0.05 e or more.", "A Bader charge is not an oxidation state: in a salt it's usually smaller, and in an alloy it also counts how the atoms share the space.", "Our own script averages the atoms' charges, and gives any maximum of the density on a bond between two like atoms of a non-metal or metalloid to those atoms.", "Electrons between the atoms, as in an electride, count as an atom's unless the density has a maximum there."], "structure": {"cell": {"a": 3.909, "b": 4.164, "c": 11.219}, "sites": [["La", "1a", 0, 0, 0], ["La", "1b", 0, 0.5, 0.2655], ["La", "1c", 0.5, 0, 0.5016], ["La", "1d", 0.5, 0.5, 0.7769], ["Ni", "1a", 0, 0, 0.7016], ["Ni", "1b", 0, 0.5, 0.5685], ["Ni", "1c", 0.5, 0, 0.2165], ["Ru", "1d", 0.5, 0.5, 0.0531]], "relaxed_in": "r²SCAN", "starting_structure": "a calculated one from the Alexandria database"}, "values": {"mean_charges_e": {"La": 1.14, "Ni": -1.07, "Ru": -1.34}, "charges_of_unlike_sites_e": {"La1": 1.09, "La2": 1.16, "La3": 1.16, "La4": 1.15}, "mean_basin_volumes_Å3": {"La": 23.7, "Ni": 21.0, "Ru": 24.5}}, "ground_state": {"method": "r²SCAN", "program": "our DFT code", "energy_above_hull_meV_per_atom": 41, "magnetic_order": "none"}, "run_times": {"this_property": ["Our DFT code, r²SCAN single point with Bader charges (8 atoms, 486 k-points): 81 s on 4 vCPUs (AMD EPYC)."]}}